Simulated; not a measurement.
{"formula": "CsTcO4", "space_group": "Pnma", "property": "spin–orbit splittings at the band edges", "method": {"name": "r²SCAN with spin–orbit coupling", "program": "dft", "known_error": "In our tests on 11 semiconductors with no atom heavier than tellurium, r²SCAN's split-off energies were typically 5% under the measured ones (in Carrier and Wei, arXiv:cond-mat/0403409), while its gaps are usually too narrow, and its spin splittings have had only one test against measurement (Sakano et al., arXiv:1205.3005)."}, "notes": ["The bands, and so the gap, were made self-consistent with spin–orbit coupling, with no atom moved.", "The crystal has an inversion, which with time reversal keeps every level twofold, so no band's spins are split.", "Coordinates of k are in the reciprocal axes of the conventional cell.", "The remaining notes are on the crystal's structure and ground state.", "The gap in r²SCAN is typically 20 to 30% too narrow, by our tests."], "structure": {"cell": {"a": 5.681, "b": 5.984, "c": 14.335}, "sites": [["Cs", "4c", 0.0286, 0.25, 0.1276], ["Tc", "4c", 0.4523, 0.25, 0.8812], ["O", "4c", 0.1289, 0.25, 0.522], ["O", "4c", 0.1616, 0.25, 0.9145], ["O", "8d", 0.0079, 0.0159, 0.684]], "relaxed_in": "r²SCAN", "starting_structure": "a calculated one from the Materials Project"}, "values": {"r²SCAN_gap_without_the_coupling_eV": 4.04, "r²SCAN_gap_with_the_coupling_eV": 4.04, "valence_top_at": "near k = (0.33, 0, 0)", "conduction_bottom_at": "Γ", "valence_spin_splitting_meV": 0, "valence_spin_splitting_coefficient_α_eV_Å": 0, "conduction_spin_splitting_meV": 0, "conduction_spin_splitting_coefficient_α_eV_Å": 0}, "ground_state": {"method": "r²SCAN", "program": "dft", "energy_above_hull_meV_per_atom": 0, "magnetic_order": "none"}, "notes_on_the_results": {"notes": ["Without the coupling, neither edge is a threefold level that lies clear of the other bands, so no split-off energy is given."]}, "run_times": {"this_property": ["r²SCAN+SOC single point with band energies (24 atoms, 18 k-points, with a search for the band edges over many further k-points): 26 s on 16 vCPUs (AMD EPYC)."]}}